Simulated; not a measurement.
{"formula": "C14H18Cl2N2O2", "space_group": "P-1", "property": "electric field gradients and quadrupole couplings", "method": {"name": "r²SCAN+rVV10", "program": "dft", "known_error": "In our tests on 74 crystals, 83 quadrupole couplings of various elements lay typically 10% from the measured ones, and within 25% four times in five, though small ones can be far off."}, "notes": ["The gradients are for atoms at rest. Vzz is the tensor's principal value of largest size. A coupling is the size of eQVzz/h, for the isotope's tabulated quadrupole moment Q (Stone, IAEA, INDC(NDS)-0833, 2021). A site's number counts its element's sites in the structure's order.", "Our tests had no ²H, and no ¹⁴N in a molecule. Where water or a CH₃, NH₃ or NH₄ group turns, a measured coupling is an average, and can be far smaller.", "The remaining notes are on the crystal's structure and ground state.", "In a crystal of molecules, the gap in r²SCAN+rVV10 was typically 35 to 45% narrower than by G₀W₀ in our tests."], "caution": "Some of these results are doubtful; see the notes after them.", "values": {"sites": {"C1": {"Vzz_1e21_V_per_m2": 2.76, "asymmetry": 0.37}, "C2": {"Vzz_1e21_V_per_m2": 2.82, "asymmetry": 0.25}, "C3": {"Vzz_1e21_V_per_m2": 2.44, "asymmetry": 0.18}, "C4": {"Vzz_1e21_V_per_m2": 2.8, "asymmetry": 0.84}, "C5": {"Vzz_1e21_V_per_m2": 4.96, "asymmetry": 0.08}, "C6": {"Vzz_1e21_V_per_m2": 1.92, "asymmetry": 0.33}, "C7": {"Vzz_1e21_V_per_m2": -3.23, "asymmetry": 0.17}, "H1": {"Vzz_1e21_V_per_m2": 2.46, "asymmetry": 0.06, "isotope": "2H", "quadrupole_coupling_size_MHz": 0.17, "highest_NQR_line_MHz": 0.13}, "H2": {"Vzz_1e21_V_per_m2": 2.69, "asymmetry": 0.11, "isotope": "2H", "quadrupole_coupling_size_MHz": 0.186, "highest_NQR_line_MHz": 0.144}, "H3": {"Vzz_1e21_V_per_m2": 2.69, "asymmetry": 0.09, "isotope": "2H", "quadrupole_coupling_size_MHz": 0.186, "highest_NQR_line_MHz": 0.143}, "H4": {"Vzz_1e21_V_per_m2": 2.82, "asymmetry": 0.07, "isotope": "2H", "quadrupole_coupling_size_MHz": 0.195, "highest_NQR_line_MHz": 0.15}, "H5": {"Vzz_1e21_V_per_m2": 2.43, "asymmetry": 0.04, "isotope": "2H", "quadrupole_coupling_size_MHz": 0.168, "highest_NQR_line_MHz": 0.127}, "H6": {"Vzz_1e21_V_per_m2": 2.82, "asymmetry": 0.09, "isotope": "2H", "quadrupole_coupling_size_MHz": 0.195, "highest_NQR_line_MHz": 0.151}, "H7": {"Vzz_1e21_V_per_m2": 2.69, "asymmetry": 0.1, "isotope": "2H", "quadrupole_coupling_size_MHz": 0.186, "highest_NQR_line_MHz": 0.144}, "H8": {"Vzz_1e21_V_per_m2": 2.39, "asymmetry": 0.04, "isotope": "2H", "quadrupole_coupling_size_MHz": 0.165, "highest_NQR_line_MHz": 0.125}, "H9": {"Vzz_1e21_V_per_m2": 2.84, "asymmetry": 0.11, "isotope": "2H", "quadrupole_coupling_size_MHz": 0.196, "highest_NQR_line_MHz": 0.153}, "O": {"Vzz_1e21_V_per_m2": 17.2, "asymmetry": 0.68, "isotope": "17O", "quadrupole_coupling_size_MHz": 10.7, "highest_NQR_line_MHz": 2.98}, "N": {"Vzz_1e21_V_per_m2": 2.63, "asymmetry": 0.23, "isotope": "14N", "quadrupole_coupling_size_MHz": 1.3, "highest_NQR_line_MHz": 1.05}, "Cl": {"Vzz_1e21_V_per_m2": -2.51, "asymmetry": 0.82, "Vzz_axis": "at 58° to the line to its nearest atom, an H", "isotope": "35Cl", "quadrupole_coupling_size_MHz": 4.96, "highest_NQR_line_MHz": 2.74}}}, "structure": {"cell": {"a": 5.308, "b": 8.097, "c": 8.64, "alpha": 83.29, "beta": 74.42, "gamma": 87.8}, "sites": [["C", "2i", 0.0325, 0.4273, 0.4533], ["C", "2i", 0.0843, 0.8386, 0.6103], ["C", "2i", 0.1431, 0.7043, 0.5202], ["C", "2i", 0.1504, 0.1564, 0.2728], ["C", "2i", 0.2601, 0.6014, 0.9117], ["C", "2i", 0.2717, 0.4194, 0.335], ["C", "2i", 0.3318, 0.2845, 0.2451], ["H", "2i", 0.0524, 0.9433, 0.1927], ["H", "2i", 0.103, 0.6395, 1.0109], ["H", "2i", 0.1861, 0.5849, 0.8083], ["H", "2i", 0.2235, 0.9383, 0.5924], ["H", "2i", 0.2496, 0.0716, 0.0489], ["H", "2i", 0.3304, 0.7038, 0.4313], ["H", "2i", 0.3475, 0.4843, 0.9486], ["H", "2i", 0.3764, 0.9537, 0.185], ["H", "2i", 0.4124, 0.5186, 0.3106], ["O", "2i", 0.4457, 0.7337, 0.8724], ["N", "2i", 0.2115, 0.0226, 0.1704], ["Cl", "2i", 0.2842, 0.1814, 0.8077]], "relaxed_in": "r²SCAN+rVV10", "starting_structure": "a measured one from the Crystallography Open Database"}, "ground_state": {"method": "r²SCAN+rVV10", "program": "dft", "energy_above_hull_meV_per_atom": 186, "magnetic_order": "none"}, "notes_on_the_results": {"notes": ["By Löwdin's projections, Cl's p orbital along the axis of Vzz holds 1.93 electrons, and the two across it 1.87 each on average. These counts move charge from anions to cations, so they compare only between sites with like neighbours, and to about 0.03 electron. In our tests an imbalance of under 0.2 electron followed the gradient poorly.", "Where the asymmetry is near 1, Vzz's sign and axis say little."]}, "run_times": {"this_property": ["r²SCAN+rVV10 single point with electric field gradients (38 atoms, 112 k-points): 14 s on 16 vCPUs (AMD EPYC).", "r²SCAN+rVV10 single point (38 atoms, 112 k-points): 13 s on 16 vCPUs (AMD EPYC).", "Together these used 7.2 vCPU-minutes."]}}